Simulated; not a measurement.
{"material": "amorphous Hf₅₆Zr₄₄ oxide", "nominal_atomic_percent": {"Hf": 18.67, "O": 66.67, "Zr": 14.67}, "how_its_cells_were_made": "The learned potential PET-MAD-S 1.6 cooled 6 melts of about 102 atoms (starting temperature 4000 to 4400 K) at 89 to 98 K/ps, with its pressure corrected to DFT's, to 45% of their starting temperature, and then to 300 K in a few ps. VASP, in r²SCAN+rVV10 without spin, then relaxed each glass's atoms and volume at 0 K. Springs kept the hot anions from pairing. So fast a quench leaves more disorder than a real glass has, and the composition may really crystallise or unmix.", "cell": "Number 2 of 6. One cell's values scatter about the glass's.", "atoms_in_the_cell": {"Hf": 19, "O": 68, "Zr": 15}, "structure": {"method": "A learned potential's quench, last relaxed in r²SCAN+rVV10 by our DFT code.", "cubic_cell_side_angstrom": 10.815, "positions_angstrom": {"Hf": [[3.22, 7.09, 2.79], [4.64, 0.76, 6.39], [9.71, 0.08, 8.45], [0.79, 8.17, 7.44], [6.67, 9.55, 8.74], [2.96, 5.92, 7.56], [10.63, 0.64, 1.94], [0.03, 8.21, 3.06], [3.55, 7.67, 10.3], [6.7, 4.92, 5.8], [0.68, 5.69, 0.57], [10.47, 2.89, 10.3], [7.19, 0.08, 3.63], [9.9, 5.21, 7.99], [2.12, 0.3, 9.45], [6.11, 6.3, 8.7], [9.9, 10.78, 5.29], [7.41, 1.38, 0.64], [2.68, 2.32, 1.19]], "O": [[7.11, 6.83, 4.81], [9.51, 1.3, 6.74], [4.01, 3.13, 2.54], [5.37, 8.06, 9.48], [2.81, 0.85, 7.65], [10.17, 4.16, 3.99], [7.55, 3.17, 6.58], [4.41, 8.14, 1.36], [9.65, 4.66, 0.84], [8.67, 9.43, 9.52], [9.92, 7.26, 7.8], [0.67, 6.31, 2.7], [2.48, 6.56, 0.85], [1.63, 3.66, 5.23], [7.56, 0.35, 7.95], [4.9, 6.47, 6.87], [8.97, 1.39, 4.05], [8.55, 10.73, 1.71], [2.02, 7.32, 8.91], [2.68, 5.67, 4.22], [10.03, 7.13, 0.21], [6.26, 9.32, 2.76], [6.1, 0.78, 5.05], [3.31, 1.79, 5.18], [3.38, 0.33, 2.1], [6.04, 4.39, 8.03], [7.63, 3.96, 4.3], [3.94, 3.87, 0.22], [8.92, 1.33, 9.89], [7.16, 7.93, 7.48], [8.91, 8.02, 2.69], [7.54, 5.52, 2.13], [6.06, 0.84, 2.06], [5.32, 1.92, 7.88], [1.0, 0.73, 5.59], [6.29, 10.56, 10.54], [3.65, 10.08, 5.21], [2.65, 7.83, 6.48], [4.99, 4.15, 5.37], [9.0, 3.62, 9.03], [10.57, 3.65, 6.78], [4.71, 7.75, 4.07], [0.92, 1.1, 0.27], [6.34, 2.6, 10.15], [3.27, 9.68, 10.32], [5.2, 9.8, 7.28], [9.96, 9.47, 6.81], [7.07, 3.03, 1.78], [7.31, 7.74, 0.72], [2.93, 3.82, 7.74], [9.5, 2.26, 1.33], [8.12, 6.01, 9.01], [10.63, 7.53, 5.04], [3.4, 1.69, 10.19], [4.04, 5.79, 9.25], [1.0, 5.92, 6.85], [0.69, 9.8, 8.75], [0.17, 10.24, 3.66], [1.36, 1.63, 2.83], [0.03, 9.48, 1.3], [8.26, 9.57, 4.87], [0.41, 4.83, 9.53], [2.15, 8.72, 3.28], [6.2, 5.42, 10.62], [8.73, 5.56, 6.29], [0.52, 1.73, 8.68], [4.99, 5.84, 2.53], [1.22, 3.68, 0.83]], "Zr": [[8.21, 6.0, 0.18], [4.91, 10.13, 1.25], [7.37, 2.36, 8.4], [2.3, 0.04, 3.94], [8.95, 8.92, 0.69], [9.16, 3.01, 5.49], [3.47, 3.67, 4.35], [8.63, 7.72, 6.08], [6.55, 7.3, 2.88], [4.5, 8.35, 5.94], [8.73, 3.9, 2.55], [1.54, 2.31, 6.8], [0.7, 5.46, 4.79], [5.52, 4.31, 1.38], [4.45, 3.37, 9.12]]}}, "density": {"method": "The volume that VASP's r²SCAN+rVV10 gave after the learned potential's quench.", "known_error": "It was 4% from the measured density (root mean square) in 45 oxide glasses and dense films.", "g_per_cm3": 7.68}, "thermal_conductivity": {"method": "Calculated by the harmonic theory of Allen and Feldman, in r²SCAN+rVV10 without spin, by our plane-wave PAW DFT code. That relaxed the cell's atoms again at its volume, to 0.003 eV/Å, and found its force constants by perturbation theory, at 500 eV and Γ. They were interpolated to 4×4×4 wavevectors, with the long-ranged forces of the Born charges. A mode's diffusivity sums its couplings to the others by the heat flux, and we gave that sum's delta function a Gaussian's standard deviation of 1.1 meV, which is four spacings of the lower half of the modes. The modes have Bose–Einstein statistics, and the structure is frozen at every temperature. Anharmonicity, the long free paths of sound waves, any electrons' heat and a film's interfaces are left out.", "known_error": "It usually reads low, and it failed its check on films. For about 55 bulk oxide glasses at room temperature, it gave a median 0.8 of the measured value, and 0.65 to 1.1 for eight in ten. About a quarter of those were measured as diffusivities, which we multiplied by our own heat capacities. For 19 oxide and nitride films the median was 0.8 too, but that range was 0.5 to 1.6, and it predicted the changes between one laboratory's films no better than assuming none. In–Zn and In–Ga–Zn oxides read 0.45 to 0.75, and no oxide of Hf or Zr could be checked. Other temperatures are nearly unchecked, and the cold values can be much lower still, as Si₃N₄'s was at 100 K.", "at_300_k_w_per_m_k": 0.911, "along_x_y_and_z_at_300_k_w_per_m_k": [0.88, 0.94, 0.914], "by_temperature_w_per_m_k": {"100 K": 0.438, "150 K": 0.618, "200 K": 0.751, "250 K": 0.845, "300 K": 0.911, "400 K": 0.993, "500 K": 1.04, "600 K": 1.07}}, "dielectric_response": {"method": "Perturbation theory in r²SCAN+rVV10 by our DFT code, on a shifted 2×2×2 mesh, with the ions' part from the harmonic modes at Γ. One soft mode can dominate that part in a cell.", "known_error": "These weren't themselves checked against measurements. In 356 oxide cells both constants were a median 2% above those of a method in VASP, whose static constant erred by about 25% against measured oxides. That one was 1.6 to 1.8 times too high for five of nine films with much La or Zr, and only 0.4 to 0.6 of the four highest measured constants, those of Nb₂O₅, SrTa₂O₆, LaLuO₃ and a bismuth borate.", "electronic_dielectric_constant": 4.55, "static_dielectric_constant": 24.2, "mean_born_charges_e": {"Hf": 5.12, "O": -2.57, "Zr": 5.18}}, "run_times": ["r²SCAN+rVV10 relaxation, perturbation theory with a field and Allen–Feldman sums in our DFT code (102 atoms): 778 s on 16 vCPUs (AMD EPYC)."]}